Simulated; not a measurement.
{"material": "Re on InAlP₂(001)", "family": "semiconductors under one contact", "design": {"semiconductor": "InAlP2", "face": "(001)", "contact": "Re"}, "name": "Re on InAlP₂(001)", "semiconductor": "InAlP2", "semiconductor_face": "(001)", "contact": "Re", "contact_structure": "hcp", "contact_space_group": "P6_3/mmc", "spin": "none, so any magnetic order is left out", "terminating_element": null, "segregated_element": null, "method": "Periodic cells of alternating semiconductor and contact, each with two interfaces and its own orientation of the contact, which takes the strain. The learned potential PET-MAD chose each cell's endings and arrangement. Our DFT code then relaxed all but the semiconductor's middle in r²SCAN (PAW, 480 eV). A barrier joins r²SCAN's Fermi level to the bulk's HSE06 band edges through the electrostatic potential in that middle, with spin–orbit coupling in the valence edge. It and the interface energy are means of the cell's two interfaces. The interface energy is against the bulk semiconductor and the strained contact, whose strain energy is the learned potential's, at the chemical potentials given, which are in the middle of any range that is left free, and against the pure element for any added atoms. That with no reservoir has each cell at the potentials that favour it least, of those that the two crystals allow with the difference between the two mixed elements held as given. A relaxation has settled once its forces are under 0.12 eV/Å and the next step promises under 0.03 eV, or once they are under 0.35 eV/Å and two steps have gained under 0.03 eV.", "check_against_measurements": {"summary": "The calculated electron barriers were compared with 84 published values, for cleanly laid metals and a few silicides on 16 semiconductors, and their difference between two semiconductors under one contact was 0.42 eV off (root mean square), or 0.38 eV without two partly finished cases. Diamond, SiC, GaN and ZnO were then set aside, as their barriers had been 0.6 to 1.2 eV off in separate checks of changing the contact, and on the other eleven it was 0.30 eV off, against 0.58 eV for predicting none, with barriers that were 0.16 eV too low on average, and nearly 0.4 eV on ZnS, ZnTe and CdTe. The difference between two contacts on one III–V crystal was worse than predicting none, and so was that between two nitrides or other such compounds on Si or Ge. On Ge, counting a later comparison, six of the seven contacts that were calculated under 0.35 eV measure 0.49 to 0.60. The ordered alloys, InAs, GaSb, AlSb, AlP, BP, BAs, BeTe, CdSe, the polar faces of CdS, compound contacts on any of these but Si and Ge, hole barriers, interface energies and the effect of changing the face are unchecked.", "properties": {"electron barrier": {"bar": "missed, with an error in a change of 0.42 eV, against a bar of 0.40 and 1.50 for predicting no change, once two partly finished cases are counted", "least_change_taken_as_resolved": "0.45 eV"}}, "failed": {"a barrier's change between two contacts on one III–V crystal": "an error in a change of 0.22 eV, against a bar of 0.40 and 0.17 for predicting no change", "a barrier's change between two nitrides or other such compounds on Si or Ge": "an error in a change of 0.36 eV, against a bar of 0.40 and 0.26 for predicting no change"}}, "notes": ["every interface is clean and at 0 K; the search lets the outer 3 to 4 Å of each crystal mix, which for a reactive metal can take up most or all of the contact, as that may be only 11 Å thick", "the search is short and can miss the lowest arrangement, and the barriers have no image lowering or band bending", "the k-mesh is shifted to leave out the zone's centre, so states at a band's very edge aren't sampled; a negative barrier means that the Fermi level lies in the band, and its size is rough", "VASP supplied the band edges' small steps from the k-mesh to the true extrema, and the spin–orbit shift", "the two mixed elements' chemical potentials differ as the energies of formation of InP and AlP do, or as nearly as the contact allows", "InAlP₂ is an ordered crystal, which stands for the alloy with equal parts"], "caution": "Some of these results are doubtful; see the notes after them.", "electron_barrier_eV": 1.02, "hole_barrier_eV": 1.21, "hse06_band_gap_eV": 2.23, "interface_energy_J_per_m2": 1.24, "interface_energy_with_no_reservoir_J_per_m2": 1.49, "values_are": "means over the cells", "cells_without_a_result": 0, "barrier_standard_error_eV": 0.1, "barrier_standard_error_is": "from the difference between a cell's two interfaces", "chemical_potentials_against_the_elements_eV": {"In": -0.36, "Al": -1.1, "P": -0.36, "Re": 0.0}, "cells": [{"contact_face": "(0001)", "contact_strains_percent": [2.9, -1.0], "area_angstrom2": 80.5, "formula": "Al20In20P47Re84", "electron_barrier_eV": 1.05, "hole_barrier_eV": 1.18, "interface_energy_J_per_m2": 1.15, "rough_electron_barriers_at_the_semiconductors_upper_and_lower_faces_from_the_field_in_its_middle_eV": [1.26, 0.85], "k_mesh": [6, 2, 1], "largest_force_eV_per_angstrom": 0.115, "relaxation_settled": true, "thickest_mixed_layer_angstrom": 0.0, "contact_atoms": 84, "contact_atoms_over_3.6_angstrom_from_the_semiconductors": 60, "structure_from_the_learned_potential": {"lattice_angstrom": [[4.012, 4.012, 0.0], [-12.035, 8.024, 0.0], [-1.53, 3.438, 39.581]], "species": ["Re", "Re", "Re", "Re", "Re", "Re", "Re", "Re", "Re", "Re", "Re", "Re", "Re", "Re", "Re", "Re", "Re", "Re", "Re", "Re", "Re", "Re", "Re", "Re", "P", "P", "P", "P", "P", "P", "In", "In", "In", "In", "In", "P", "P", "P", "P", "P", "Al", "Al", "Al", "Al", "Al", "P", "P", "P", "P", "P", "In", "In", "In", "In", "In", "P", "P", "P", "P", "P", "Al", "Al", "Al", "Al", "Al", "P", "P", "P", "P", "P", "In", "In", "In", "In", "In", "P", "P", "P", "P", "P", "Al", "Al", "Al", "Al", "Al", "P", "P", "P", "P", "P", "In", "In", "In", "In", "In", "P", "P", "P", "P", "P", "Al", "Al", "Al", "Al", "Al", "P", "P", "P", "P", "P", "P", "Re", "Re", "Re", "Re", "Re", "Re", "Re", "Re", "Re", "Re", "Re", "Re", "Re", "Re", "Re", "Re", "Re", "Re", "Re", "Re", "Re", "Re", "Re", "Re", "Re", "Re", "Re", "Re", "Re", "Re", "Re", "Re", "Re", "Re", "Re", "Re", "Re", "Re", "Re", "Re", "Re", "Re", "Re", "Re", "Re", "Re", "Re", "Re", "Re", "Re", "Re", "Re", "Re", "Re", "Re", "Re", "Re", "Re", "Re", "Re"], "cartesian_positions_angstrom": [[-8.311, 6.531, -15.495], [-5.663, 5.884, -15.436], [-9.023, 9.222, -15.433], [-7.007, 11.251, -15.425], [-2.317, 2.56, -15.397], [-0.323, 4.548, -15.397], [-2.972, 5.212, -15.385], [0.372, 1.838, -15.39], [-6.328, 8.547, -15.392], [-0.984, 7.228, -15.365], [2.372, 3.856, -15.369], [-3.656, 7.893, -15.355], [-9.437, 7.661, -13.383], [1.213, 4.998, -13.344], [-7.565, 9.746, -13.352], [-0.724, 2.99, -13.322], [-4.135, 6.295, -13.306], [-6.839, 6.974, -13.257], [-4.833, 9.066, -13.193], [-1.424, 5.629, -13.156], [-3.355, 3.682, -13.133], [-6.111, 4.399, -13.138], [1.877, 2.286, -13.099], [-0.069, 0.329, -13.038], [-6.554, 8.637, -11.568], [-3.773, 7.808, -11.518], [-0.912, 7.289, -11.468], [2.218, 4.103, -11.406], [-1.749, 3.872, -11.367], [-10.408, 8.316, -11.361], [-6.066, 6.018, -10.535], [2.014, 2.175, -9.724], [-1.998, 1.984, -9.669], [-6.017, 10.307, -9.736], [-1.989, 5.83, -9.673], [-4.204, 5.981, -8.48], [-7.861, 6.038, -8.478], [0.026, 2.034, -8.158], [-8.015, 10.069, -8.198], [0.014, 5.977, -8.133], [-4.029, 8.021, -7.154], [-7.952, 7.977, -7.037], [-4.088, 4.067, -7.01], [0.041, 0.012, -6.905], [-0.005, 4.007, -6.856], [-9.954, 8.011, -5.699], [-2.076, 8.019, -5.735], [-5.968, 8.025, -5.735], [2.033, 4.012, -5.648], [-2.071, 4.027, -5.689], [-6.018, 10.03, -4.14], [-2.006, 6.018, -4.14], [-6.018, 6.018, -4.14], [2.006, 2.006, -4.14], [-2.006, 2.006, -4.14], [-8.024, 6.018, -2.588], [0.0, 6.018, -2.588], [-4.012, 6.018, -2.588], [-8.024, 10.03, -2.588], [0.0, 2.006, -2.588], [-8.024, 8.024, -1.294], [-4.012, 4.012, -1.294], [-4.012, 8.024, -1.294], [0.0, 0.0, -1.294], [0.0, 4.012, -1.294], [-10.03, 8.024, 0.0], [-2.006, 8.024, 0.0], [-6.018, 8.024, 0.0], [2.006, 4.012, 0.0], [-2.006, 4.012, 0.0], [-6.018, 10.03, 1.552], [-2.006, 6.018, 1.552], [-6.018, 6.018, 1.552], [2.006, 2.006, 1.552], [-2.006, 2.006, 1.552], [-8.024, 6.018, 3.104], [0.0, 6.018, 3.104], [-4.012, 6.018, 3.104], [-8.024, 10.03, 3.104], [0.0, 2.006, 3.104], [-8.024, 8.024, 4.398], [-4.012, 4.012, 4.398], [-4.012, 8.024, 4.398], [0.0, 0.0, 4.398], [0.0, 4.012, 4.398], [-10.033, 8.121, 5.721], [-1.998, 7.943, 5.632], [-6.023, 8.103, 5.637], [2.0, 4.003, 5.758], [-2.0, 3.912, 5.727], [-5.991, 6.017, 7.003], [-1.938, 5.949, 7.211], [-6.068, 10.109, 7.213], [-2.013, 1.943, 7.416], [1.968, 2.051, 7.424], [-7.935, 6.006, 8.563], [-4.064, 6.006, 8.593], [-0.084, 5.89, 8.927], [-7.954, 10.129, 8.901], [-0.027, 1.892, 9.08], [-3.979, 8.023, 9.8], [-4.217, 4.04, 9.911], [-7.767, 7.974, 9.867], [-8.008, 11.976, 10.65], [-0.268, 3.798, 10.526], [-2.444, 4.733, 11.253], [-5.847, 8.051, 11.237], [-2.13, 8.066, 11.288], [-9.446, 7.249, 11.282], [1.612, 4.953, 11.411], [-9.824, 10.126, 11.398], [-4.286, 4.428, 12.912], [-2.319, 6.388, 12.966], [-7.648, 7.751, 12.959], [-5.667, 9.684, 12.985], [-10.405, 8.468, 13.021], [0.982, 3.196, 13.056], [-0.912, 1.122, 13.214], [-8.297, 10.476, 13.177], [0.356, 5.886, 13.22], [-4.983, 7.055, 13.212], [-7.0, 5.123, 13.218], [-1.589, 3.764, 13.22], [-9.207, 7.318, 15.217], [-9.872, 10.0, 15.237], [-7.2, 9.286, 15.222], [-1.828, 7.979, 15.258], [1.508, 4.648, 15.288], [-6.541, 6.662, 15.258], [-1.184, 5.322, 15.274], [-3.826, 5.949, 15.268], [-4.55, 8.652, 15.268], [-3.178, 3.336, 15.292], [-7.854, 11.986, 15.331], [-0.482, 2.639, 15.372], [-4.971, 7.094, 17.495], [-2.307, 6.443, 17.518], [-6.976, 5.09, 17.478], [-4.315, 4.436, 17.537], [-1.634, 3.77, 17.531], [1.068, 3.089, 17.54], [-8.317, 10.422, 17.49], [0.377, 5.771, 17.505], [-0.962, 1.075, 17.533], [-10.302, 8.441, 17.495], [-7.658, 7.767, 17.505], [-5.653, 9.779, 17.493], [-3.849, 5.979, 19.74], [-1.172, 5.317, 19.735], [-1.846, 7.987, 19.742], [-3.185, 3.305, 19.726], [-0.506, 2.633, 19.718], [-9.858, 9.98, 19.743], [-7.18, 9.309, 19.729], [1.5, 4.648, 19.738], [-7.854, 11.989, 19.698], [-9.191, 7.303, 19.715], [-6.521, 6.641, 19.708], [-4.514, 8.651, 19.712], [-4.979, 7.106, 21.945], [-2.294, 6.429, 21.955], [-6.98, 5.107, 21.946], [-4.298, 4.421, 21.974], [-1.636, 3.763, 21.926], [1.044, 3.088, 21.926], [-8.298, 10.447, 21.915], [0.367, 5.774, 21.936], [-0.952, 1.078, 21.947], [-10.319, 8.414, 21.923], [-7.648, 7.757, 21.956], [-5.627, 9.776, 21.965]]}, "structure_relaxed_in_r2scan": {"lattice_angstrom": [[4.012, 4.012, 0.0], [-12.035, 8.024, 0.0], [-1.52, 3.486, 39.603]], "species": ["Re", "Re", "Re", "Re", "Re", "Re", "Re", "Re", "Re", "Re", "Re", "Re", "Re", "Re", "Re", "Re", "Re", "Re", "Re", "Re", "Re", "Re", "Re", "Re", "P", "P", "P", "P", "P", "P", "In", "In", "In", "In", "In", "P", "P", "P", "P", "P", "Al", "Al", "Al", "Al", "Al", "P", "P", "P", "P", "P", "In", "In", "In", "In", "In", "P", "P", "P", "P", "P", "Al", "Al", "Al", "Al", "Al", "P", "P", "P", "P", "P", "In", "In", "In", "In", "In", "P", "P", "P", "P", "P", "Al", "Al", "Al", "Al", "Al", "P", "P", "P", "P", "P", "In", "In", "In", "In", "In", "P", "P", "P", "P", "P", "Al", "Al", "Al", "Al", "Al", "P", "P", "P", "P", "P", "P", "Re", "Re", "Re", "Re", "Re", "Re", "Re", "Re", "Re", "Re", "Re", "Re", "Re", "Re", "Re", "Re", "Re", "Re", "Re", "Re", "Re", "Re", "Re", "Re", "Re", "Re", "Re", "Re", "Re", "Re", "Re", "Re", "Re", "Re", "Re", "Re", "Re", "Re", "Re", "Re", "Re", "Re", "Re", "Re", "Re", "Re", "Re", "Re", "Re", "Re", "Re", "Re", "Re", "Re", "Re", "Re", "Re", "Re", "Re", "Re"], "cartesian_positions_angstrom": [[-8.337, 6.499, -15.534], [-5.661, 5.857, -15.465], [-9.046, 9.162, -15.406], [-7.002, 11.203, -15.394], [-2.313, 2.517, -15.426], [-0.325, 4.511, -15.396], [-2.964, 5.202, -15.404], [0.376, 1.818, -15.43], [-6.368, 8.518, -15.353], [-0.992, 7.198, -15.326], [2.367, 3.826, -15.319], [-3.659, 7.867, -15.319], [-9.464, 7.625, -13.364], [1.221, 4.936, -13.386], [-7.636, 9.74, -13.334], [-0.745, 2.957, -13.352], [-4.121, 6.266, -13.293], [-6.848, 6.958, -13.291], [-4.838, 9.056, -13.208], [-1.445, 5.612, -13.11], [-3.372, 3.612, -13.198], [-6.104, 4.395, -13.152], [1.852, 2.27, -12.939], [-0.093, 0.319, -13.056], [-6.577, 8.622, -11.576], [-3.757, 7.805, -11.518], [-0.858, 7.328, -11.445], [2.217, 4.189, -11.373], [-1.769, 3.866, -11.413], [-10.458, 8.322, -11.365], [-6.033, 5.985, -10.529], [2.018, 2.224, -9.732], [-2.02, 2.03, -9.616], [-5.979, 10.311, -9.75], [-2.007, 5.826, -9.69], [-4.197, 5.975, -8.47], [-7.844, 6.042, -8.489], [0.034, 2.045, -8.165], [-7.999, 10.068, -8.231], [-0.019, 5.98, -8.126], [-4.029, 8.021, -7.152], [-7.95, 7.981, -7.043], [-4.093, 4.071, -6.995], [0.044, 0.006, -6.92], [-0.004, 4.008, -6.848], [-9.955, 8.015, -5.704], [-2.081, 8.022, -5.724], [-5.97, 8.029, -5.733], [2.04, 4.014, -5.651], [-2.07, 4.023, -5.683], [-6.018, 10.03, -4.14], [-2.006, 6.018, -4.14], [-6.018, 6.018, -4.14], [2.006, 2.006, -4.14], [-2.006, 2.006, -4.14], [-8.024, 6.018, -2.588], [0.0, 6.018, -2.588], [-4.012, 6.018, -2.588], [-8.024, 10.03, -2.588], [0.0, 2.006, -2.588], [-8.024, 8.024, -1.294], [-4.012, 4.012, -1.294], [-4.012, 8.024, -1.294], [0.0, 0.0, -1.294], [0.0, 4.012, -1.294], [-10.03, 8.024, 0.0], [-2.006, 8.024, 0.0], [-6.018, 8.024, 0.0], [2.006, 4.012, 0.0], [-2.006, 4.012, 0.0], [-6.018, 10.03, 1.552], [-2.006, 6.018, 1.552], [-6.018, 6.018, 1.552], [2.006, 2.006, 1.552], [-2.006, 2.006, 1.552], [-8.024, 6.018, 3.104], [0.0, 6.018, 3.104], [-4.012, 6.018, 3.104], [-8.024, 10.03, 3.104], [0.0, 2.006, 3.104], [-8.024, 8.024, 4.398], [-4.012, 4.012, 4.398], [-4.012, 8.024, 4.398], [0.0, 0.0, 4.398], [0.0, 4.012, 4.398], [-10.031, 8.104, 5.705], [-2.0, 7.951, 5.636], [-6.022, 8.09, 5.639], [1.998, 3.997, 5.744], [-2.006, 3.918, 5.727], [-6.007, 6.013, 7.026], [-1.949, 5.957, 7.215], [-6.07, 10.096, 7.205], [-2.009, 1.932, 7.403], [1.955, 2.033, 7.394], [-7.954, 5.991, 8.593], [-4.073, 6.0, 8.607], [-0.085, 5.857, 8.923], [-7.972, 10.113, 8.866], [-0.022, 1.88, 9.058], [-3.998, 8.001, 9.844], [-4.192, 4.007, 9.904], [-7.8, 7.977, 9.875], [-7.998, 11.944, 10.607], [-0.216, 3.779, 10.545], [-2.414, 4.772, 11.253], [-5.875, 8.111, 11.288], [-2.114, 8.102, 11.272], [-9.512, 7.201, 11.28], [1.667, 5.003, 11.441], [-9.808, 10.094, 11.405], [-4.258, 4.456, 12.873], [-2.321, 6.411, 12.986], [-7.65, 7.762, 12.893], [-5.635, 9.726, 13.091], [-10.403, 8.461, 13.064], [0.998, 3.207, 13.058], [-0.873, 1.138, 13.241], [-8.29, 10.459, 13.194], [0.365, 5.945, 13.202], [-4.938, 7.104, 13.232], [-6.955, 5.143, 13.222], [-1.551, 3.785, 13.202], [-9.188, 7.34, 15.207], [-9.869, 10.022, 15.201], [-7.206, 9.273, 15.252], [-1.816, 8.006, 15.199], [1.522, 4.676, 15.264], [-6.508, 6.675, 15.256], [-1.165, 5.342, 15.236], [-3.817, 5.952, 15.293], [-4.506, 8.659, 15.293], [-3.132, 3.343, 15.287], [-7.849, 11.972, 15.394], [-0.486, 2.67, 15.389], [-4.981, 7.141, 17.546], [-2.297, 6.472, 17.531], [-6.969, 5.116, 17.521], [-4.325, 4.472, 17.531], [-1.628, 3.816, 17.542], [1.079, 3.103, 17.57], [-8.318, 10.453, 17.492], [0.363, 5.796, 17.527], [-0.969, 1.117, 17.515], [-10.312, 8.472, 17.559], [-7.651, 7.789, 17.567], [-5.643, 9.817, 17.469], [-3.826, 6.002, 19.713], [-1.17, 5.332, 19.802], [-1.846, 8.015, 19.743], [-3.185, 3.328, 19.717], [-0.502, 2.655, 19.709], [-9.855, 10.005, 19.81], [-7.171, 9.35, 19.742], [1.501, 4.679, 19.771], [-7.857, 12.022, 19.673], [-9.178, 7.34, 19.708], [-6.495, 6.678, 19.735], [-4.517, 8.684, 19.761], [-4.989, 7.126, 21.969], [-2.313, 6.468, 21.953], [-6.986, 5.139, 21.971], [-4.305, 4.442, 21.953], [-1.649, 3.78, 21.934], [1.012, 3.121, 21.944], [-8.312, 10.482, 21.968], [0.363, 5.806, 21.949], [-0.962, 1.097, 21.958], [-10.324, 8.435, 21.934], [-7.658, 7.789, 21.928], [-5.643, 9.801, 22.0]]}}, {"contact_face": "(0001)", "contact_strains_percent": [0.8, -3.0], "area_angstrom2": 96.6, "formula": "Al24In24P56Re105", "electron_barrier_eV": 0.98, "hole_barrier_eV": 1.25, "interface_energy_J_per_m2": 1.33, "rough_electron_barriers_at_the_semiconductors_upper_and_lower_faces_from_the_field_in_its_middle_eV": [1.03, 0.93], "k_mesh": [4, 2, 1], "largest_force_eV_per_angstrom": 0.068, "relaxation_settled": true, "thickest_mixed_layer_angstrom": 0.0, "contact_atoms": 105, "contact_atoms_over_3.6_angstrom_from_the_semiconductors": 75, "structure_from_the_learned_potential": {"lattice_angstrom": [[-8.024, 0.0, 0.0], [-4.012, -12.035, 0.0], [0.002, -2.459, 39.851]], "species": ["Re", "Re", "Re", "Re", "Re", "Re", "Re", "Re", "Re", "Re", "Re", "Re", "Re", "Re", "Re", "Re", "Re", "Re", "Re", "Re", "Re", "Re", "Re", "Re", "Re", "Re", "Re", "Re", "Re", "Re", "P", "P", "P", "P", "P", "P", "P", "P", "In", "In", "In", "In", "In", "In", "P", "P", "P", "P", "P", "P", "Al", "Al", "Al", "Al", "Al", "Al", "P", "P", "P", "P", "P", "P", "In", "In", "In", "In", "In", "In", "P", "P", "P", "P", "P", "P", "Al", "Al", "Al", "Al", "Al", "Al", "P", "P", "P", "P", "P", "P", "In", "In", "In", "In", "In", "In", "P", "P", "P", "P", "P", "P", "Al", "Al", "Al", "Al", "Al", "Al", "P", "P", "P", "P", "P", "P", "In", "In", "In", "In", "In", "In", "P", "P", "P", "P", "P", "P", "Al", "Al", "Al", "Al", "Al", "Al", "P", "P", "P", "P", "P", "P", "Re", "Re", "Re", "Re", "Re", "Re", "Re", "Re", "Re", "Re", "Re", "Re", "Re", "Re", "Re", "Re", "Re", "Re", "Re", "Re", "Re", "Re", "Re", "Re", "Re", "Re", "Re", "Re", "Re", "Re", "Re", "Re", "Re", "Re", "Re", "Re", "Re", "Re", "Re", "Re", "Re", "Re", "Re", "Re", "Re", "Re", "Re", "Re", "Re", "Re", "Re", "Re", "Re", "Re", "Re", "Re", "Re", "Re", "Re", "Re", "Re", "Re", "Re", "Re", "Re", "Re", "Re", "Re", "Re", "Re", "Re", "Re", "Re", "Re", "Re"], "cartesian_positions_angstrom": [[-4.016, -6.512, -15.742], [-4.014, -11.351, -15.681], [-5.38, -8.942, -15.64], [-10.675, -8.941, -15.64], [-6.694, -1.737, -15.623], [-1.337, -1.736, -15.623], [-4.015, -1.7, -15.61], [-6.712, -6.548, -15.616], [-9.345, -6.545, -15.613], [-8.029, -4.125, -15.588], [-6.712, -11.33, -15.592], [-9.343, -11.329, -15.59], [-5.342, -4.137, -15.578], [-2.69, -4.137, -15.576], [-8.028, -8.935, -15.425], [-4.014, -9.767, -13.618], [-5.306, -7.356, -13.529], [-2.721, -7.357, -13.525], [-6.703, -0.122, -13.503], [-1.323, -0.121, -13.505], [-5.351, -2.533, -13.493], [-2.676, -2.534, -13.49], [-6.698, -4.976, -13.426], [-9.354, -4.973, -13.418], [-8.024, -2.483, -13.346], [-4.015, -4.994, -13.313], [-9.4, -9.763, -13.312], [-6.653, -9.762, -13.314], [-4.013, -0.165, -13.265], [-8.025, -7.4, -13.175], [-8.031, -0.841, -11.633], [-8.02, -4.106, -11.601], [-2.62, -4.104, -11.561], [-5.418, -4.104, -11.564], [-6.335, -7.898, -11.505], [-9.71, -7.896, -11.503], [-6.484, -11.863, -11.479], [-9.562, -11.862, -11.478], [-2.076, -1.972, -9.915], [-5.944, -1.971, -9.918], [-9.944, -9.888, -9.891], [-6.097, -9.889, -9.89], [-2.01, -5.966, -9.818], [-6.008, -5.969, -9.817], [-4.008, -10.024, -8.422], [-8.02, -2.053, -8.345], [-8.021, -5.971, -8.252], [-4.011, -2.022, -8.246], [-4.009, -6.045, -8.244], [-8.021, -9.986, -8.241], [-8.02, -0.019, -7.074], [-4.009, -8.061, -7.005], [-4.008, 0.004, -6.982], [-8.02, -3.979, -6.966], [-8.021, -7.985, -6.964], [-4.008, -4.024, -6.966], [-10.036, -8.029, -5.697], [-2.003, -4.011, -5.686], [-6.004, -8.029, -5.698], [-6.013, -4.011, -5.686], [-10.047, -12.031, -5.723], [-5.992, -12.031, -5.723], [-10.03, -10.03, -4.14], [-2.006, -6.018, -4.14], [-6.018, -10.03, -4.14], [-6.018, -6.018, -4.14], [-6.018, -2.006, -4.14], [-2.006, -2.006, -4.14], [-8.024, -10.03, -2.588], [-8.024, -6.018, -2.588], [-4.012, -10.03, -2.588], [-4.012, -6.018, -2.588], [-4.012, -2.006, -2.588], [-8.024, -2.006, -2.588], [-8.024, -8.024, -1.294], [-8.024, -4.012, -1.294], [-4.012, -8.024, -1.294], [-4.012, -4.012, -1.294], [-8.024, -12.035, -1.294], [0.0, 0.0, -1.294], [-10.03, -8.024, 0.0], [-2.006, -4.012, 0.0], [-6.018, -8.024, 0.0], [-6.018, -4.012, 0.0], [-10.03, -12.035, 0.0], [-6.018, -12.035, 0.0], [-10.03, -10.03, 1.552], [-2.006, -6.018, 1.552], [-6.018, -10.03, 1.552], [-6.018, -6.018, 1.552], [-6.018, -2.006, 1.552], [-2.006, -2.006, 1.552], [-8.024, -10.03, 3.104], [-8.024, -6.018, 3.104], [-4.012, -10.03, 3.104], [-4.012, -6.018, 3.104], [-4.012, -2.006, 3.104], [-8.024, -2.006, 3.104], [-8.024, -8.024, 4.398], [-8.024, -4.012, 4.398], [-4.012, -8.024, 4.398], [-4.012, -4.012, 4.398], [-8.024, -12.035, 4.398], [0.0, 0.0, 4.398], [-10.01, -8.047, 5.684], [-2.018, -3.991, 5.698], [-6.037, -8.047, 5.683], [-6.006, -3.992, 5.696], [-9.975, -12.053, 5.716], [-6.073, -12.05, 5.716], [-10.024, -6.024, 7.19], [-6.031, -6.025, 7.189], [-6.233, -10.036, 7.264], [-9.82, -10.039, 7.264], [-2.196, -2.008, 7.292], [-5.833, -2.011, 7.293], [-4.015, -10.04, 8.415], [-8.026, -2.032, 8.534], [-4.016, -5.848, 8.718], [-8.026, -6.231, 8.741], [-4.012, -2.099, 9.169], [-8.025, -10.034, 9.162], [-4.013, -8.002, 9.547], [-8.024, -4.104, 9.646], [-4.012, -12.036, 9.66], [-8.023, -7.868, 10.538], [-4.011, -4.271, 10.556], [-4.011, -0.107, 10.586], [-10.409, -8.196, 11.142], [-5.643, -8.198, 11.143], [-5.634, -11.508, 11.19], [-10.418, -11.505, 11.19], [-1.633, -3.918, 11.238], [-6.395, -3.914, 11.239], [-5.398, -9.804, 12.856], [-10.649, -9.804, 12.857], [-8.023, -4.972, 12.868], [-4.011, -7.432, 12.874], [-8.024, -0.223, 12.921], [-5.294, -5.024, 13.006], [-2.728, -5.024, 13.008], [-9.31, -7.382, 13.042], [-6.736, -7.382, 13.043], [-5.291, -0.239, 13.063], [-2.732, -0.241, 13.065], [-1.341, -2.534, 13.113], [-6.683, -2.534, 13.115], [-4.013, -2.603, 13.196], [-8.023, -9.847, 13.219], [-4.015, -9.009, 15.069], [-9.356, -4.19, 15.168], [-6.697, -4.19, 15.169], [-10.708, -11.394, 15.193], [-5.345, -11.394, 15.194], [-2.683, -6.598, 15.181], [-5.346, -6.596, 15.183], [-6.661, -8.986, 15.21], [-9.392, -8.986, 15.212], [-4.014, -4.21, 15.26], [-2.673, -1.777, 15.281], [-5.355, -1.776, 15.282], [-8.026, -6.556, 15.271], [-8.026, -1.747, 15.291], [-8.026, -11.41, 15.316], [-8.025, -9.784, 17.476], [-10.711, -9.802, 17.458], [-5.366, -0.174, 17.502], [-5.34, -9.802, 17.459], [-8.026, -0.165, 17.476], [-6.69, -2.599, 17.489], [-2.662, -0.175, 17.502], [-1.337, -2.599, 17.49], [-8.025, -4.98, 17.494], [-4.013, -2.597, 17.518], [-2.667, -5.004, 17.469], [-9.365, -7.394, 17.47], [-5.359, -5.004, 17.469], [-4.013, -7.418, 17.447], [-6.686, -7.394, 17.468], [-8.026, -11.394, 19.712], [-10.7, -11.395, 19.738], [-5.352, -1.766, 19.738], [-5.353, -11.395, 19.738], [-8.026, -1.77, 19.726], [-6.686, -4.183, 19.74], [-2.676, -1.767, 19.739], [-9.366, -4.183, 19.74], [-8.026, -6.594, 19.722], [-4.014, -4.19, 19.731], [-2.675, -6.588, 19.714], [-9.362, -8.99, 19.723], [-5.354, -6.588, 19.714], [-4.014, -8.992, 19.724], [-6.691, -8.99, 19.724], [-8.026, -9.83, 21.978], [-10.691, -9.802, 21.962], [-5.333, -0.178, 21.982], [-5.36, -9.802, 21.96], [-8.025, -0.165, 21.96], [-6.677, -2.59, 21.969], [-2.695, -0.177, 21.984], [-1.35, -2.589, 21.97], [-8.025, -5.001, 21.957], [-4.014, -2.592, 21.97], [-2.677, -4.998, 21.986], [-9.364, -7.403, 21.998], [-5.349, -4.999, 21.985], [-4.013, -7.38, 21.936], [-6.688, -7.402, 21.997]]}, "structure_relaxed_in_r2scan": {"lattice_angstrom": [[-8.024, 0.0, 0.0], [-4.012, -12.035, 0.0], [0.003, -2.653, 39.929]], "species": ["Re", "Re", "Re", "Re", "Re", "Re", "Re", "Re", "Re", "Re", "Re", "Re", "Re", "Re", "Re", "Re", "Re", "Re", "Re", "Re", "Re", "Re", "Re", "Re", "Re", "Re", "Re", "Re", "Re", "Re", "P", "P", "P", "P", "P", "P", "P", "P", "In", "In", "In", "In", "In", "In", "P", "P", "P", "P", "P", "P", "Al", "Al", "Al", "Al", "Al", "Al", "P", "P", "P", "P", "P", "P", "In", "In", "In", "In", "In", "In", "P", "P", "P", "P", "P", "P", "Al", "Al", "Al", "Al", "Al", "Al", "P", "P", "P", "P", "P", "P", "In", "In", "In", "In", "In", "In", "P", "P", "P", "P", "P", "P", "Al", "Al", "Al", "Al", "Al", "Al", "P", "P", "P", "P", "P", "P", "In", "In", "In", "In", "In", "In", "P", "P", "P", "P", "P", "P", "Al", "Al", "Al", "Al", "Al", "Al", "P", "P", "P", "P", "P", "P", "Re", "Re", "Re", "Re", "Re", "Re", "Re", "Re", "Re", "Re", "Re", "Re", "Re", "Re", "Re", "Re", "Re", "Re", "Re", "Re", "Re", "Re", "Re", "Re", "Re", "Re", "Re", "Re", "Re", "Re", "Re", "Re", "Re", "Re", "Re", "Re", "Re", "Re", "Re", "Re", "Re", "Re", "Re", "Re", "Re", "Re", "Re", "Re", "Re", "Re", "Re", "Re", "Re", "Re", "Re", "Re", "Re", "Re", "Re", "Re", "Re", "Re", "Re", "Re", "Re", "Re", "Re", "Re", "Re", "Re", "Re", "Re", "Re", "Re", "Re"], "cartesian_positions_angstrom": [[-4.021, -6.316, -15.751], [-4.019, -11.117, -15.67], [-5.372, -8.72, -15.643], [-10.694, -8.718, -15.642], [-6.696, -1.508, -15.649], [-1.345, -1.515, -15.649], [-4.021, -1.466, -15.577], [-6.719, -6.327, -15.631], [-9.346, -6.333, -15.64], [-8.028, -3.881, -15.656], [-6.72, -11.127, -15.65], [-9.344, -11.13, -15.634], [-5.33, -3.911, -15.616], [-2.713, -3.916, -15.632], [-8.033, -8.698, -15.495], [-4.02, -9.51, -13.604], [-5.332, -7.139, -13.529], [-2.709, -7.136, -13.533], [-6.7, 0.102, -13.538], [-1.346, 0.093, -13.568], [-5.366, -2.336, -13.502], [-2.681, -2.342, -13.513], [-6.702, -4.742, -13.536], [-9.364, -4.745, -13.568], [-8.034, -2.278, -13.389], [-4.011, -4.784, -13.24], [-9.389, -9.547, -13.442], [-6.671, -9.545, -13.444], [-4.013, 0.065, -13.226], [-8.032, -7.186, -13.2], [-8.05, -0.658, -11.661], [-8.045, -3.916, -11.658], [-2.493, -4.202, -11.492], [-5.518, -4.194, -11.498], [-6.355, -7.853, -11.533], [-9.71, -7.852, -11.539], [-6.471, -11.953, -11.421], [-9.566, -11.953, -11.422], [-2.084, -2.054, -9.934], [-5.949, -2.05, -9.944], [-9.934, -9.906, -9.935], [-6.11, -9.908, -9.934], [-2.024, -6.04, -9.736], [-6.0, -6.03, -9.746], [-4.01, -10.011, -8.453], [-8.026, -2.055, -8.39], [-8.021, -5.992, -8.228], [-4.018, -2.037, -8.275], [-4.014, -6.066, -8.196], [-8.022, -9.987, -8.261], [-8.024, -0.014, -7.103], [-4.01, -8.094, -6.988], [-4.012, 0.002, -7.0], [-8.023, -3.97, -6.98], [-8.022, -8.013, -6.951], [-4.012, -4.017, -6.957], [-10.037, -8.035, -5.682], [-2.001, -4.011, -5.68], [-6.007, -8.036, -5.682], [-6.022, -4.011, -5.68], [-10.052, -12.036, -5.728], [-5.995, -12.036, -5.728], [-10.03, -10.03, -4.14], [-2.006, -6.018, -4.14], [-6.018, -10.03, -4.14], [-6.018, -6.018, -4.14], [-6.018, -2.006, -4.14], [-2.006, -2.006, -4.14], [-8.024, -10.03, -2.588], [-8.024, -6.018, -2.588], [-4.012, -10.03, -2.588], [-4.012, -6.018, -2.588], [-4.012, -2.006, -2.588], [-8.024, -2.006, -2.588], [-8.024, -8.024, -1.294], [-8.024, -4.012, -1.294], [-4.012, -8.024, -1.294], [-4.012, -4.012, -1.294], [-8.024, -12.035, -1.294], [0.0, 0.0, -1.294], [-10.03, -8.024, 0.0], [-2.006, -4.012, 0.0], [-6.018, -8.024, 0.0], [-6.018, -4.012, 0.0], [-10.03, -12.035, 0.0], [-6.018, -12.035, 0.0], [-10.03, -10.03, 1.552], [-2.006, -6.018, 1.552], [-6.018, -10.03, 1.552], [-6.018, -6.018, 1.552], [-6.018, -2.006, 1.552], [-2.006, -2.006, 1.552], [-8.024, -10.03, 3.104], [-8.024, -6.018, 3.104], [-4.012, -10.03, 3.104], [-4.012, -6.018, 3.104], [-4.012, -2.006, 3.104], [-8.024, -2.006, 3.104], [-8.024, -8.024, 4.398], [-8.024, -4.012, 4.398], [-4.012, -8.024, 4.398], [-4.012, -4.012, 4.398], [-8.024, -12.035, 4.398], [0.0, 0.0, 4.398], [-10.011, -8.048, 5.686], [-2.016, -3.982, 5.695], [-6.036, -8.048, 5.686], [-6.008, -3.982, 5.694], [-9.978, -12.036, 5.717], [-6.069, -12.036, 5.717], [-10.021, -6.019, 7.185], [-6.027, -6.019, 7.185], [-6.228, -10.03, 7.29], [-9.817, -10.029, 7.29], [-2.181, -1.997, 7.298], [-5.846, -1.997, 7.296], [-4.011, -10.065, 8.44], [-8.025, -2.022, 8.566], [-4.012, -5.901, 8.713], [-8.024, -6.17, 8.738], [-4.014, -2.082, 9.133], [-8.023, -9.998, 9.169], [-4.013, -8.043, 9.578], [-8.028, -4.07, 9.701], [-4.01, -12.044, 9.709], [-8.027, -7.773, 10.569], [-4.014, -4.274, 10.501], [-4.012, -0.091, 10.584], [-10.407, -8.212, 11.206], [-5.646, -8.209, 11.205], [-5.637, -11.478, 11.238], [-10.407, -11.48, 11.243], [-1.695, -3.932, 11.26], [-6.337, -3.933, 11.26], [-5.376, -9.805, 12.95], [-10.675, -9.807, 12.955], [-8.023, -5.021, 12.871], [-4.016, -7.423, 12.922], [-8.026, -0.25, 12.933], [-5.301, -4.989, 13.117], [-2.72, -4.987, 13.13], [-9.341, -7.381, 13.122], [-6.707, -7.378, 13.129], [-5.294, -0.216, 13.136], [-2.73, -0.21, 13.132], [-1.333, -2.523, 13.108], [-6.696, -2.525, 13.111], [-4.014, -2.57, 13.197], [-8.021, -9.832, 13.243], [-4.012, -8.987, 15.195], [-9.343, -4.175, 15.176], [-6.699, -4.182, 15.167], [-10.704, -11.4, 15.219], [-5.342, -11.397, 15.221], [-2.691, -6.586, 15.216], [-5.337, -6.588, 15.224], [-6.67, -8.976, 15.236], [-9.374, -8.975, 15.233], [-4.013, -4.156, 15.339], [-2.671, -1.772, 15.256], [-5.36, -1.777, 15.264], [-8.03, -6.539, 15.329], [-8.027, -1.768, 15.394], [-8.023, -11.376, 15.365], [-8.021, -9.786, 17.531], [-10.705, -9.816, 17.497], [-5.362, -0.172, 17.546], [-5.339, -9.818, 17.498], [-8.018, -0.176, 17.545], [-6.674, -2.617, 17.537], [-2.657, -0.173, 17.547], [-1.346, -2.608, 17.54], [-8.02, -4.983, 17.572], [-4.006, -2.574, 17.572], [-2.663, -5.009, 17.512], [-9.366, -7.401, 17.524], [-5.361, -5.007, 17.522], [-4.012, -7.402, 17.584], [-6.679, -7.408, 17.514], [-8.019, -11.392, 19.72], [-10.685, -11.382, 19.795], [-5.349, -1.756, 19.804], [-5.346, -11.384, 19.793], [-8.02, -1.765, 19.732], [-6.671, -4.175, 19.813], [-2.663, -1.756, 19.816], [-9.365, -4.174, 19.793], [-8.02, -6.577, 19.741], [-4.005, -4.17, 19.733], [-2.659, -6.575, 19.79], [-9.361, -8.984, 19.779], [-5.358, -6.574, 19.776], [-4.005, -8.985, 19.77], [-6.672, -8.982, 19.777], [-8.025, -9.823, 21.958], [-10.699, -9.791, 22.012], [-5.333, -0.176, 22.024], [-5.36, -9.788, 22.012], [-8.025, -0.154, 21.971], [-6.687, -2.577, 22.012], [-2.691, -0.176, 22.021], [-1.337, -2.576, 22.009], [-8.025, -4.987, 21.951], [-4.016, -2.61, 21.98], [-2.682, -4.99, 22.056], [-9.359, -7.4, 22.04], [-5.344, -4.994, 22.065], [-4.014, -7.389, 21.943], [-6.689, -7.399, 22.042]]}}], "notes_on_the_results": {"notes": ["in cells 1 and 2 the two interfaces together are rich in the semiconductor's anions, as the search could choose among a face's endings and add atoms; a real contact with fewer to draw on could have another barrier", "the search could add or remove atoms at the chemical potentials given, as if from a reservoir, and the interface energy includes what that gained; had the two crystals been their only source, with pure elements left over or the alloy's proportions shifted, the same cells would give 1.49 J/m², or less if those elements reacted in turn", "along (001) this ordered alloy is a stack of pure planes, and the search tried only three of each face's four endings, so which parent compound's layer meets the contact, and a surplus of up to a plane, may come from that limit or from only a slight preference"]}, "run_times": ["structure search with the learned potential PET-MAD, 6 runs (99 to 217 atoms): 467 to 1,063 s each on 16 vCPUs (AMD EPYC, Intel Xeon).", "r²SCAN relaxation in our DFT code, 2 runs (171 to 209 atoms): 458 to 997 s each on 16 vCPUs (AMD EPYC, Intel Xeon).", "r²SCAN single point in our DFT code (171 atoms): 1,152 s on 16 vCPUs (AMD EPYC).", "r²SCAN single point in our DFT code (209 atoms): 182 s on 60 vCPUs (Intel Xeon)."]}